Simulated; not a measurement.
{"formula": "Si", "crystal": "Si", "space_group": "Fd-3m", "property": "how much a point defect lowers the lattice thermal conductivity", "of": {"defect": "Au on Si's site", "site": "8a (0.125, 0.125, 0.125)", "charge": 1, "unpaired_electrons": 0, "guest's_distance_from_that_site_in_r²SCAN_Å": 0.15, "masses_amu": {"Au": 197.0, "Si": 28.1}, "1e20_per_cm3_as_percent_of_the_atoms": 0.2}, "series": ["Defects on Si's site in Si, at a charge of +1, as scatterers of heat", "Au on Si's site in Si, at each charge, as a scatterer of heat", "Au on Si's site in different crystals, at a charge of +1, as a scatterer of heat"], "method": {"programs": "VASP 6.6.1 for the forces, phono3py 4.13 for three-phonon scattering and the Boltzmann equation, FourPhonon 1.3 for four-phonon scattering, and our own scripts for the sum over the three lowest branches, isotope scattering (by Tamura's formula), relaxations, force constants and T-matrix", "steps": ["The defect's spin and starting structure were taken from a separate search of ours in VASP, among several structures. By that search's energies in r²SCAN, set against HSE06's band edges, this is its stable charge for Fermi levels from 0 to 0.41 eV above the valence-band top, in a gap of 1.14 eV.", "It was relaxed in r²SCAN in supercells of 64 and 216 sites, and from r²SCAN's structure in HSE06 and in PBEsol in 64, each at that method's own lattice constants, in a uniform background charge. Since one k-point can distort a defect in the small supercell, r²SCAN relaxed it there with 4 symmetric ones, and the force that one alone then leaves was taken out of the other two methods' relaxations. Its distances and stretching constants are given for the large supercell in r²SCAN, and for the small one in the other two.", "In each of those, force constants were calculated for the guest and its first neighbours, and for any far-moved or spin-bearing atoms and their neighbours, by moves of ±0.02 Å, with symmetry used for equivalent atoms. In r²SCAN's small supercell that was done for the nearest 17 atoms, out to about the second neighbours, and every method takes the outer ones' part from there. HSE06 and PBEsol take the change from the small supercell to the large one from r²SCAN. Further out, to about 11 Å, the change in the force constants comes from the defect's strain and the pure crystal's third-order constants.", "Each phonon's rate of scattering is the T-matrix's, which holds to all orders for one defect in an endless crystal (after Mingo and others, 2010). It's averaged over the defect's orientations, multiplied by the concentration, and added to the phonon's other rates. A rate that is given for a frequency is a weighted mean over the phonons within about 12% of it, each scaled to it as the fourth power (or within about 20% and as the square, for the pure crystal's). So near a sharp resonance it can be far from the rate at that very frequency. Mass and bonds interfere, so their separate parts don't add up to the whole. A resonance here is a frequency at which one scattering channel's phase shift rises through an odd multiple of π/2, where that channel scatters as strongly as it can. It may be sharp or very broad, and is counted only if the shift goes on by at least 0.1π before it falls back. The shifts are found with the crystal's spectrum smoothed over about 0.2% of its highest frequency, so a resonance that needs a sharper feature of that spectrum, such as a flat band's edge, isn't counted. In 200 tests on coarser grids of frequencies and wavevectors, 96% gave the same result within 3%. In the others the lowest resonance moved by up to 60%, or was found on only one grid.", "The pure crystal was relaxed in each method, at 0 K and with no thermal expansion. HSE06's was relaxed in r²SCAN with the hybrid's change in the forces and stress added, as found in a supercell of 64 atoms.", "Its harmonic force constants come from moving each atom by ±0.02 Å, in r²SCAN in a supercell of 216 atoms. HSE06's and PBEsol's are those, plus the method's own difference from r²SCAN in 64 atoms. Each supercell has one k-point, away from Γ, and a cutoff of 420 eV.", "Its third- and fourth-order constants were fitted to the forces in small, randomly shaken supercells, in r²SCAN and in PBEsol. HSE06 has no fit of its own. It takes r²SCAN's, with the third order multiplied by 1.02, the ratio of the two methods' cubic forces in one shaken supercell.", "The conductivity is the lattice's alone, with three-phonon, four-phonon and natural isotope scattering, and is a mean over directions unless one is named. Relaxation times were summed over a mesh of 29,791 wavevectors, except in the three lowest branches, which our own script summed over 6,000 distinct ones that crowd towards Γ. There the three- and four-phonon rates are interpolated, with the three-phonon ones near Γ calculated on meshes two and four times as fine. For longer waves than were calculated, both are taken to fall as the square of the frequency. What the full solution of the Boltzmann equation adds to the relaxation times' result was taken from a mesh of 9,261 wavevectors, and the tunnelling between branches was added."], "known_error": "This method missed our pass mark against measurements at 300 K. For 11 impurities that give few free carriers, r²SCAN's added thermal resistivity is typically off by a factor of 1.6, either way, where the mark was 1.5. The worst three are off by 2.5 to 3, and the conductivity itself typically by 22%. Of 21 pairs of their samples that differ clearly, 15 are in the right order. A twelfth impurity gave no result. It's much worse for dopants that give free carriers. For five in Si, 3C-SiC and GaN, the measured added resistivity is typically four times r²SCAN's, and can be far more, probably because the carriers' own scattering is left out. So these values aren't those of a crystal with that many free carriers. The change in the force constants is cut off beyond the nearest atoms, in every method alike. Against r²SCAN's own forces for a frozen sound wave, on ten dopants, that put the bonds' part of the scattering off by about 10% in the middle of the acoustic band, and by a typical factor of 1.5 (2.7 at worst) at the lowest frequencies tested, either way. Against published calculations of 12 defects, r²SCAN's added resistivity is within 40% for nine. For three shallow dopants it's about two to four times smaller than theirs, which we haven't explained."}, "results": {"r²SCAN": {"mean_conductivity_at_300_K_without_free_carriers_W_per_m_K": {"pure": 159, "1e17 per cm³": 149, "1e18 per cm³": 125, "1e19 per cm³": 79.8, "1e20 per cm³": 28.1, "1e21 per cm³": 5.42}, "defects_per_cm3_that_lower_it_by": {"a tenth": 2.3e+17, "half": 1e+19}, "with_1e20_defects_per_cm3": {"fall_at_300_K_percent": 82, "added_thermal_resistivity_at_300_K_m_K_per_kW": 29, "conductivity_at_300_K_with_part_of_the_scattering_W_per_m_K": {"the change of mass alone": 55.1, "the change of the bonds alone": 38.1}, "other_conductivities_W_per_m_K": {"at 200 K": {"pure": 285, "with_defects": 31.1}, "at 400 K": {"pure": 110, "with_defects": 25.3}, "at 600 K": {"pure": 67.1, "with_defects": 20.7}, "with boundaries that limit free paths to 20 nm, at 300 K": {"pure": 17.9, "with_defects": 11.6}, "with boundaries that limit free paths to 100 nm, at 300 K": {"pure": 46.2, "with_defects": 19.1}, "with boundaries that limit free paths to 1000 nm, at 300 K": {"pure": 95.0, "with_defects": 23.4}}, "below_which_half_of_the_heat_is_carried_by_relaxation_times_at_300_K": {"frequency_THz": {"pure": 3.1}, "free_path_nm": {"pure": 370}}, "mean_scattering_rates_of_phonons_at_300_K_per_ns": {"1 THz": {"by_their_mass_alone": 1.3, "in_the_pure_crystal": 0.95}, "1.5 THz": {"by_their_mass_alone": 12, "in_the_pure_crystal": 2.5}, "2 THz": {"in_the_pure_crystal": 5.5}, "3 THz": {"in_the_pure_crystal": 14}, "4 THz": {"by_their_mass_alone": 76, "in_the_pure_crystal": 41}, "6 THz": {"by_their_mass_alone": 74, "in_the_pure_crystal": 53}}}, "lowest_resonance": {"frequency_THz": 1.0}, "the_guest's_neighbours": [{"to": "1 Si", "distance_Å": 2.37, "stretching_constant_eV_per_Å2": 8.4}, {"to": "3 Si", "distance_Å": 2.44, "stretching_constant_eV_per_Å2": 4.9}], "Si's_neighbours_in_the_pure_crystal": [{"to": "4 Si", "distance_Å": 2.36, "stretching_constant_eV_per_Å2": 7.8}], "principal_stiffnesses_against_moving_that_atom_alone_eV_per_Å2": {"Au": [7.8, 7.8, 13.4], "Si in the pure crystal": [13.8, 13.8, 13.8]}}, "HSE06": {"no_result": "Set in the endless crystal, the defect's force constants in HSE06 leave one distortion unstable, though the supercell showed no clear instability. So it lies too near an instability for harmonic scattering rates."}, "PBEsol": {"no_result": "By the symmetry of its structure in PBEsol, some of the guest's principal stiffnesses should be equal, but they came out 56% apart. So the force constants that PBEsol takes from r²SCAN don't fit that structure, and no values are given."}}, "structure": {"host": {"cell_in_Å": {"r²SCAN": {"a": 5.44}, "HSE06": {"a": 5.432}, "PBEsol": {"a": 5.436}}, "sites_in_r²SCAN": [["Si", "8a", 0.125, 0.125, 0.125]], "origin_choice": 2, "starting_structure": "a measured one from the Crystallography Open Database"}, "the_guest's_place_in_r²SCAN_as_fractions_of_the_cell": [0.11, 0.141, 0.14], "nearby_atoms_in_r²SCAN_in_Å_from_the_guest_with_x_along_a_and_y_in_the_plane_of_a_and_b": [["Au", 0.0, 0.0, 0.0], ["Si", -1.37, 1.36, 1.37], ["Si", 1.5, 1.19, -1.5], ["Si", 1.5, -1.5, 1.2], ["Si", -1.21, -1.5, -1.5], ["Si", 0.04, 2.68, 2.68], ["Si", -2.69, 2.68, -0.04], ["Si", -2.6, -2.77, -0.06], ["Si", -2.69, -0.05, 2.69], ["Si", 2.77, 2.6, -0.07], ["Si", 0.06, 2.6, -2.77], ["Si", -2.6, -0.07, -2.77], ["Si", 0.06, -2.77, 2.6], ["Si", 2.77, -0.07, 2.6], ["Si", 0.12, -2.85, -2.84], ["Si", 2.84, -2.85, -0.12], ["Si", 2.85, -0.12, -2.85]]}, "notes": {"on all the methods": ["These values are for this defect alone, spread at random, with no clusters or precipitates. The higher concentrations may be far more than the crystal can dissolve.", "A charged defect comes with free carriers or with other defects that balance its charge, and their own scattering is left out, as is any heat that carriers conduct. For a shallow dopant, the free carriers can scatter more than the dopant does.", "Spin–orbit coupling is left out.", "In r²SCAN, the added resistivity at 1e20 per cm³ changes by 1.4% without the finest mesh of wavevectors, by relaxation times, and by 8.3% if the second neighbours' own force constants come from the strain alone.", "The pure crystal's own force constants and scattering rates were calculated once beforehand, in 83 core-hours, which the runs below leave out.", "VASP prints its BRMIX warning once in a charged cell's first, rough run, since that starts from neutral atoms' density. That one is harmless."], "on r²SCAN": ["An atom beside the defect is held so loosely that it would move by 0.16 Å (root mean square) along its softest direction at 300 K, against 0.07 Å in the pure crystal. Harmonic force constants describe that poorly, so these values are rough.", "Its highest filled level lies only 0.38 eV below the lowest empty one of that spin. The force constants are sensitive to that gap, and phonons may also scatter by exciting the electrons, which is left out."]}, "run_times": ["r²SCAN relaxation in VASP, 3 runs (64 to 216 atoms): 271 to 1,747 s each on 32 vCPUs (AMD EPYC, Intel Xeon).", "r²SCAN relaxation in VASP (64 atoms): 63 s on 16 vCPUs (AMD EPYC).", "r²SCAN force constants in VASP, 3 runs (64 atoms): 161 to 1,212 s each on 16 vCPUs (AMD EPYC, Intel Xeon).", "the change in the force constants, and the supercell's stability, 7 runs: 2 s each on 4 vCPUs (AMD EPYC, Intel Xeon).", "r²SCAN force constants in VASP, 3 runs (216 atoms): 760 to 1,493 s each on 32 vCPUs (AMD EPYC, Intel Xeon).", "the T-matrix, and the Boltzmann equation in phono3py, 2 runs: 297 to 417 s each on 16 vCPUs (AMD EPYC, Intel Xeon).", "the scattering's phase shifts, for any resonances, 2 runs: 89 s each on 16 vCPUs (AMD EPYC).", "HSE06 relaxation in VASP, 2 runs (64 atoms): 419 to 475 s each on 16 vCPUs (AMD EPYC, Intel Xeon).", "HSE06 force constants in VASP, 2 runs (64 atoms): 915 to 1,475 s each on 16 vCPUs (AMD EPYC).", "the T-matrix, and the Boltzmann equation in phono3py, with no result: 23 s on 16 vCPUs (Intel Xeon).", "PBEsol relaxation in VASP, 2 runs (64 atoms): 52 to 69 s each on 16 vCPUs (AMD EPYC, Intel Xeon).", "PBEsol force constants in VASP, 2 runs (64 atoms): 147 to 165 s each on 16 vCPUs (Intel Xeon)."]}